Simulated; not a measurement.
{"formula": "BaF2", "space_group": "Fm-3m", "property": "relaxed structure and ground state", "method": {"name": "MS2", "program": "VASP 6.6.1", "in_general": "The crystal is relaxed with density functional theory in VASP, a plane-wave PAW code, using MS2, a meta-GGA functional, with spin. DFT starts from a learned potential's guess (PET-MAD or PET-OMat) where that lies near the starting structure, and from the starting structure too where the guess goes far. A few collinear magnetic orders are tried wherever a moment survives, and the relaxation keeps the starting symmetry unless such an order lowers it. All this is at 0 K, for perfectly ordered crystals, without zero-point energy, spin–orbit coupling, a Hubbard U or long-range dispersion forces. VASP gives the energies, forces and stresses, and our own optimiser moves the atoms and the cell, with the stress corrected for the finite cutoff. In our tests, runs on one structure settled in states up to 0.17 eV per atom apart, and volumes were up to 8% too small."}, "values": {"volume_Å3_per_atom": 19.73, "density_g_per_cm3": 4.92, "formation_energy_eV_per_atom": -3.897, "band_gap_eV": 7.19, "least_direct_gap_eV": 7.29, "magnetic_order": "none"}, "structure": {"cell": {"a": 6.186}, "sites": [["Ba", "4a", 0, 0, 0], ["F", "8c", 0.25, 0.25, 0.25]], "relaxed_in": "MS2", "starting_structure": "a measured one from the Crystallography Open Database", "before_relaxation": {"space_group": "Fm-3m", "cell": {"a": 6.2}, "sites": [["Ba", "4a", 0, 0, 0], ["F", "8c", 0.25, 0.25, 0.25]]}}, "measured": ["Measured at an unlisted temperature: a = 6.200 Å (Wyckoff, Crystal Structures, volume 1, 1963; COD 9009004). The relaxed volume is 0.7% smaller."], "notes_on_the_results": {"notes": ["Relaxed BaF₂: space group Fm-3m, 3 atoms in the primitive cell, 19.73 Å³ per atom, 4.92 g/cm³", "Neighbours: Ba has 8 F at 2.68 Å [BaF₈ cube]. F has 4 Ba at 2.68 Å.", "Formation energy: −3.897 eV per atom, from bcc Ba (space group Im-3m) and F₂ molecules.", "Magnetism: no moments survive from a start with parallel spins.", "Band gap (MS2): 7.19 eV, indirect, from a point near k = (0.46, 0.46, 0) to Γ. The least direct gap is 7.29 eV, at Γ. Here k is in the reciprocal axes of the conventional cell."]}, "run_times": {"this_calculation": ["VASP, MS2 single point, 2 runs (3 atoms): 28 s (7×7×7 k-mesh) and 32 s (5×5×5 k-mesh, spin-polarised, light settings) on 4 vCPUs (AMD EPYC).", "The learned potential PET-OMat, finite-difference Hessian to precondition DFT's relaxation (3 atoms): 10 s on 4 vCPUs (AMD EPYC).", "VASP, MS2 relaxation (3 atoms, 5×5×5 k-mesh, 3 steps): 38 s on 4 vCPUs (AMD EPYC).", "VASP, MS2 single point with band energies (3 atoms, 6×6×6 k-mesh, bands at 57 k-points): 69 s on 4 vCPUs (AMD EPYC).", "Together these used 12 vCPU-minutes."]}}